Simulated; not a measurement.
{"formula": "NiPt8", "space_group": "I4/mmm", "property": "Raman spectrum", "method": {"name": "harmonic modes at Γ, from force constants by displacements in r²SCAN", "program": "The DFT code, with our own scripts for the modes and their symmetries", "known_error": "In our tests on 8 metals, half of 23 measured Raman lines were met within 2.1%, but three were 13 to 15% off."}, "notes": ["The lines' areas aren't calculated.", "The magnetic order has less symmetry than the atoms, and the modes are averaged over its domains, so any splitting that it causes is left out.", "Scattering by magnons is left out.", "The k-points can move a metal's low modes far: in our tests a denser mesh raised one by half in one metal, and made a large imaginary one real in another.", "Wavevectors q are in the reciprocal axes of the conventional cell.", "The values leave out spin–orbit coupling.", "The remaining notes are on the crystal's structure and ground state.", "r²SCAN can give a metal moments that are too large, or that the real one lacks, and can choose the wrong order."], "caution": "Some of these results are doubtful; see the notes after them.", "structure": {"cell": {"a": 8.294, "c": 3.903}, "sites": [["Ni", "2a", 0, 0, 0], ["Pt", "8h", 0.3374, 0.3374, 0], ["Pt", "8i", 0.3289, 0, 0]], "relaxed_in": "r²SCAN", "starting_structure": "a calculated one from the Open Quantum Materials Database"}, "values": {"lines_allowed_by_symmetry": 8, "strongest_line_cm-1": null, "strongest_line_percent_of_area": null, "strongest_line_efficiency_1e-9_per_cm_per_sr": null, "total_efficiency_1e-9_per_cm_per_sr": null, "lines": [{"frequency_cm-1": 83, "symmetry": "B2g", "kinetic_energy_and_motion": "Pt 100%"}, {"frequency_cm-1": 96, "symmetry": "B1g", "kinetic_energy_and_motion": "Pt 100%"}, {"frequency_cm-1": 97, "symmetry": "Eg", "kinetic_energy_and_motion": "Pt 100%"}, {"frequency_cm-1": 137, "symmetry": "A1g", "kinetic_energy_and_motion": "Pt 100%"}, {"frequency_cm-1": 155, "symmetry": "Eg", "kinetic_energy_and_motion": "Pt 100%"}, {"frequency_cm-1": 155, "symmetry": "B2g", "kinetic_energy_and_motion": "Pt 100%"}, {"frequency_cm-1": 160, "symmetry": "A1g", "kinetic_energy_and_motion": "Pt 100%"}, {"frequency_cm-1": 174, "symmetry": "B1g", "kinetic_energy_and_motion": "Pt 100%"}], "optical_modes_by_where_symmetry_allows_them": {"Raman": "2A1g + 2B1g + 2B2g + 2Eg", "infrared": "2A2u + 4Eu", "neither Raman nor infrared": "2A2g + B1u + B2u"}}, "ground_state": {"method": "r²SCAN", "program": "dft", "energy_above_hull_meV_per_atom": 0, "magnetic_order": "ferromagnetic", "kind_of_order_is_decided_in_this_method": false}, "notes_on_the_results": {"notes": ["In r²SCAN the crystal has no gap, so any laser would be in resonance.", "Its harmonic spectrum, by frozen waves, has a mode of 115i cm⁻¹ at q = (1/2, 0, 1/2). Harmonic force constants are symmetric, but those from this crystal's frozen waves depart from that by up to 4.5 eV/Å², where under 0.01 is usual. So the waves' forces are unsound, perhaps because the electrons didn't keep one state as the atoms moved, and they don't show whether the crystal would distort. The same may have spoilt the numbers here. r²SCAN can invent an imaginary mode in a magnetic metal: in our test it gave a stable ferromagnet (hcp Co) a large one, in two programs.", "The remaining notes are on the crystal's structure and ground state.", "A distortion to a lower symmetry strains the crystal by up to 0.4%, which is averaged out in the structure that is given.", "Spin–orbit coupling takes the ground state's density of states at the Fermi level from 1.03 to 1.39 per eV per atom. So large a change may come from a sharp peak, and is then unreliable."]}, "run_times": {"this_property": ["r²SCAN finite-difference Γ-point phonons with their ground state (9 atoms, 648 k-points, spin-polarised): 1.7 h on 16 vCPUs (Intel Xeon)."]}}